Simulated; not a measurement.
{"formula": "Cu5Ga3", "space_group": "Cmmm", "property": "electric field gradients and quadrupole couplings", "method": {"name": "r²SCAN", "program": "dft", "known_error": "In our tests on 74 crystals, 83 quadrupole couplings of various elements lay typically 10% from the measured ones, and within 25% four times in five, though small ones can be far off."}, "notes": ["The gradients are for atoms at rest. Vzz is the tensor's principal value of largest size. A coupling is the size of eQVzz/h, for the isotope's tabulated quadrupole moment Q (Stone, IAEA, INDC(NDS)-0833, 2021). A site's number counts its element's sites in the structure's order."], "caution": "Some of these results are doubtful; see the notes after them.", "values": {"sites": {"Cu1": {"Vzz_1e21_V_per_m2": -1.04, "asymmetry": 0.72, "Vzz_axis": "along a", "isotope": "63Cu", "quadrupole_coupling_size_MHz": 5.56, "highest_NQR_line_MHz": 3.01}, "Cu2": {"Vzz_1e21_V_per_m2": -2.3, "asymmetry": 0.88, "Vzz_axis": "at 18° to its shortest bond (to Cu)", "isotope": "63Cu", "quadrupole_coupling_size_MHz": 12.2, "highest_NQR_line_MHz": 6.86}, "Cu3": {"Vzz_1e21_V_per_m2": 1.37, "asymmetry": 0.79, "Vzz_axis": "along a", "isotope": "63Cu", "quadrupole_coupling_size_MHz": 7.31, "highest_NQR_line_MHz": 4.02}, "Ga1": {"Vzz_1e21_V_per_m2": -2.85, "asymmetry": 0.82, "isotope": "69Ga", "quadrupole_coupling_size_MHz": 11.8, "highest_NQR_line_MHz": 6.53}, "Ga2": {"Vzz_1e21_V_per_m2": 0.64, "asymmetry": 0.32, "isotope": "69Ga", "quadrupole_coupling_size_MHz": 2.65, "highest_NQR_line_MHz": 1.35}}}, "structure": {"cell": {"a": 7.175, "b": 7.525, "c": 3.753}, "sites": [["Cu", "2a", 0, 0, 0], ["Cu", "4e", 0.25, 0.25, 0], ["Cu", "4h", 0.26, 0, 0.5], ["Ga", "2b", 0.5, 0, 0], ["Ga", "4j", 0, 0.2303, 0.5]], "relaxed_in": "r²SCAN", "starting_structure": "a calculated one from the Alexandria database"}, "ground_state": {"method": "r²SCAN", "program": "dft", "energy_above_hull_meV_per_atom": 57, "magnetic_order": "none"}, "notes_on_the_results": {"notes": ["By Löwdin's projections, Cu1's d orbitals hold 9.75 electrons, and dxy + dx²−y² − (dxz + dyz)/2 − dz² is −0.04, with z along the axis of Vzz; Cu2's d orbitals hold 9.73 electrons, and dxy + dx²−y² − (dxz + dyz)/2 − dz² is −0.03, with z along the axis of Vzz; Cu3's d orbitals hold 9.73 electrons, and dxy + dx²−y² − (dxz + dyz)/2 − dz² is +0.02, with z along the axis of Vzz. These counts move charge from anions to cations, so they compare only between sites with like neighbours, and to about 0.03 electron. A positive imbalance makes Vzz more positive, but uneven p orbitals, which aren't counted, often outweigh it.", "At Ga1 and Ga2, a coarser mesh of k-points may change the gradient by up to a quarter, or by 0.04 × 10²¹ V/m² where it is small.", "Where the asymmetry is near 1, Vzz's sign and axis say little."]}, "run_times": {"this_property": ["r²SCAN single point with electric field gradients, 2 runs (8 atoms): 19 s (1,728 k-points) and 37 s (3,840 k-points) on 16 vCPUs (Intel Xeon).", "r²SCAN single point (8 atoms, 900 k-points): 35 s on 4 vCPUs (Intel Xeon).", "Together these used 17 vCPU-minutes."]}}